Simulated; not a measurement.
{"material": "amorphous Si₇₇B₁₈C₅ at 2.479 g/cm³", "nominal_atomic_percent": {"B": 18.0, "C": 5.0, "Si": 77.0}, "how_its_cells_were_made": "Learned potentials (NEPs) cooled 6 melts of about 100 atoms (starting temperature 2500 to 2700 K) at 5.6 to 23 K/ps, at the stated density. Of several coolings of each, the amorphous one of lowest energy was annealed by the learned potential PET-MAD. The amorphous ones were 6 from NEP89. VASP, in r²SCAN+rVV10 without spin, then relaxed each glass's atoms at 0 K. Springs hindered gas molecules from forming while it was hot. The density is an input. So fast a quench leaves far more dangling bonds than a real film has, and the composition may really crystallise or unmix.", "cell": "Number 6 of 6. One cell's values scatter about the glass's.", "atoms_in_the_cell": {"B": 18, "C": 5, "Si": 77}, "structure": {"method": "A learned potential's quench, last relaxed in r²SCAN+rVV10 by our DFT code.", "cubic_cell_side_angstrom": 11.742, "positions_angstrom": {"B": [[1.37, 2.12, 3.67], [1.32, 0.3, 0.29], [0.11, 10.8, 2.45], [10.1, 1.99, 9.7], [10.84, 9.78, 1.55], [9.58, 3.99, 7.91], [11.69, 11.49, 11.12], [2.64, 1.06, 4.33], [0.29, 2.15, 6.65], [6.45, 8.69, 9.08], [0.58, 10.37, 0.78], [3.04, 2.6, 3.6], [0.17, 1.56, 11.37], [3.34, 11.29, 3.58], [10.5, 10.0, 3.24], [3.95, 2.54, 2.09], [4.07, 1.22, 3.35], [7.75, 6.0, 4.93]], "C": [[9.34, 2.52, 8.44], [11.56, 2.39, 10.12], [7.96, 8.84, 8.61], [10.67, 4.89, 8.54], [0.96, 1.73, 0.9]], "Si": [[8.87, 4.42, 1.66], [8.83, 9.96, 9.86], [3.51, 10.72, 9.57], [8.95, 7.12, 3.78], [4.65, 7.96, 4.82], [3.22, 11.73, 11.63], [1.51, 7.36, 7.9], [2.08, 7.06, 2.25], [9.4, 2.17, 1.46], [3.48, 5.47, 10.93], [10.6, 7.8, 1.2], [3.53, 2.69, 8.22], [0.35, 4.04, 9.44], [11.44, 5.92, 7.13], [8.15, 5.12, 11.17], [7.23, 4.55, 3.56], [8.29, 8.02, 1.66], [1.75, 0.83, 6.11], [4.97, 5.78, 1.06], [8.32, 5.26, 6.75], [0.96, 5.15, 1.54], [6.84, 6.86, 0.28], [1.54, 10.32, 3.84], [6.79, 10.59, 3.32], [4.96, 3.47, 6.52], [4.39, 1.88, 0.23], [1.24, 8.02, 4.15], [1.93, 5.12, 5.67], [10.73, 8.43, 4.5], [3.41, 8.63, 10.58], [0.53, 9.44, 7.89], [9.74, 0.7, 11.36], [9.65, 1.62, 3.75], [10.4, 1.27, 7.46], [5.76, 8.63, 11.0], [9.73, 11.07, 6.25], [5.97, 11.15, 6.47], [4.81, 10.29, 4.6], [4.38, 3.44, 10.28], [2.48, 0.57, 8.28], [10.63, 5.72, 2.6], [7.6, 2.45, 4.54], [6.55, 1.73, 6.48], [7.87, 9.57, 6.83], [6.29, 4.98, 7.81], [0.26, 1.03, 2.46], [3.77, 4.24, 4.53], [6.64, 3.83, 9.8], [6.09, 1.08, 3.34], [9.83, 6.09, 9.76], [6.32, 0.42, 11.72], [11.54, 2.7, 4.8], [11.46, 5.04, 4.83], [2.61, 7.35, 5.88], [8.82, 7.27, 8.07], [1.93, 3.03, 1.82], [11.21, 9.86, 9.93], [9.04, 11.11, 4.01], [9.03, 10.04, 0.55], [5.57, 7.19, 8.03], [1.5, 3.57, 7.47], [5.59, 3.76, 1.96], [7.32, 0.03, 9.68], [5.97, 10.16, 1.12], [7.06, 2.03, 1.4], [10.57, 8.22, 6.82], [0.3, 0.77, 9.18], [1.14, 5.58, 11.01], [6.7, 7.55, 5.83], [3.71, 10.43, 1.75], [11.46, 7.48, 10.77], [4.13, 6.33, 3.18], [3.47, 6.89, 9.06], [2.14, 8.94, 0.77], [0.36, 10.7, 5.94], [5.61, 10.54, 8.66], [7.55, 2.04, 8.58]]}}, "density": {"method": "It's an input.", "g_per_cm3": 2.48}, "pressure": {"method": "The static pressure at that density, in r²SCAN+rVV10 by our DFT code.", "known_error": "It was within 1.5 GPa of VASP's in 19 films. It depends on the quench, and isn't a prediction of a deposited film's stress.", "gpa": 1.2}, "thermal_conductivity": {"method": "Calculated by the harmonic theory of Allen and Feldman, in r²SCAN+rVV10 without spin, by our plane-wave PAW DFT code. That relaxed the cell's atoms again at its volume, to 0.003 eV/Å, and found its force constants by perturbation theory, at 500 eV and the k-point (¼, ¼, ¼). They were interpolated to 4×4×4 wavevectors. The long-ranged forces of the Born charges are left out in this cell, where the filled and empty levels at that k-point, which may be a defect's, lie within 0.5 eV, and the levels there are smeared by 0.05 eV. A mode's diffusivity sums its couplings to the others by the heat flux, and we gave that sum's delta function a Gaussian's standard deviation of 1.2 meV, which is four spacings of the lower half of the modes. The modes have Bose–Einstein statistics, and the structure is frozen at every temperature. Anharmonicity, the long free paths of sound waves, any electrons' heat and a film's interfaces are left out.", "known_error": "It failed its check, and can read far too low. For 17 films of silicon nitride, silicon and carbon at room temperature, it gave a median 0.7 of the measured value, and 0.4 to 1.0 for eight in ten. It told them apart no better than one constant does. Hydrogenated silicon came out at a third of the measured value, and a bulk diamond-like carbon at under a tenth. Three carbon films read 0.8 to 1.5 at room temperature, and 0.4 to 0.9 at 100 K.", "cautions": ["Some of these results are doubtful; see the notes after them."], "at_300_k_w_per_m_k": 0.732, "along_x_y_and_z_at_300_k_w_per_m_k": [0.689, 0.722, 0.786], "by_temperature_w_per_m_k": {"100 K": 0.421, "150 K": 0.564, "200 K": 0.649, "250 K": 0.7, "300 K": 0.732, "400 K": 0.769, "500 K": 0.787, "600 K": 0.798}, "notes_on_the_results": {"cautions": ["In this cell, halving or doubling the Gaussian changes the value at 100 K by 12%."]}}, "run_times": ["r²SCAN+rVV10 relaxation, perturbation theory and Allen–Feldman sums in our DFT code (100 atoms): 534 s on 16 vCPUs (AMD EPYC)."]}